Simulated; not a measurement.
{"formula": "Au2PtIn", "space_group": "I-4m2", "property": "electric field gradients and quadrupole couplings", "method": {"name": "r²SCAN", "program": "dft", "known_error": "These runs use's own PAW data, which differ from the ground state's."}, "notes": ["The gradients are for atoms at rest. Vzz is the tensor's principal value of largest size. A coupling is the size of eQVzz/h, for the isotope's tabulated quadrupole moment Q (Stone, IAEA, INDC(NDS)-0833, 2021). A site's number counts its element's sites in the structure's order.", "Spin–orbit coupling is left out, which can move the gradients at and beside Au, Pt and In. In our tests it moved some heavy elements' by next to nothing, and Bi's in Bi₂Se₃ by over half.", "We haven't compared a gradient at Pt with measurement, so the known error doesn't cover it."], "caution": "Some of these results are doubtful; see the notes after them.", "structure": {"cell": {"a": 4.084, "c": 8.394}, "sites": [["Au", "2a", 0, 0, 0], ["Au", "2c", 0, 0.5, 0.25], ["Pt", "2b", 0, 0, 0.5], ["In", "2d", 0, 0.5, 0.75]], "relaxed_in": "r²SCAN", "starting_structure": "a calculated one from the Alexandria database"}, "values": {"sites": {"Au1": {"Vzz_1e21_V_per_m2": 11.8, "asymmetry": 0.03, "Vzz_axis": "along c", "isotope": "197Au", "quadrupole_coupling_size_MHz": 155, "highest_NQR_line_MHz": 77.7}, "Au2": {"Vzz_1e21_V_per_m2": -15.2, "asymmetry": 0.03, "Vzz_axis": "along c", "isotope": "197Au", "quadrupole_coupling_size_MHz": 201, "highest_NQR_line_MHz": 101}, "Pt": {"Vzz_1e21_V_per_m2": 3.38, "asymmetry": 0.07}, "In": {"Vzz_1e21_V_per_m2": -3.42, "asymmetry": 0.13, "isotope": "115In", "quadrupole_coupling_size_MHz": 63.9, "highest_NQR_line_MHz": 10.6}}}, "ground_state": {"method": "r²SCAN", "program": "dft", "energy_above_hull_meV_per_atom": 89, "magnetic_order": "none"}, "notes_on_the_results": {"notes": ["By Löwdin's projections in the DFT code, Au1's d orbitals hold 9.67 electrons, and dxy + dx²−y² − (dxz + dyz)/2 − dz² is −0.01, with z along the axis of Vzz; Au2's d orbitals hold 9.71 electrons, and dxy + dx²−y² − (dxz + dyz)/2 − dz² is −0.04, with z along the axis of Vzz. These counts move charge from anions to cations, so they compare only between sites with like neighbours, and to about 0.03 electron. A positive imbalance makes Vzz more positive, but uneven p orbitals, which aren't counted, often outweigh it.", "The gradient at Pt is what is left of large parts that cancel.", "The gradient at Au1 and Au2 is less sure than the known error says. Those of linear gold(I) were 11 to 38% too small, and those of square-planar gold(III) up to 1.9 mm/s off, most of all where the measured one is near zero.", "At Pt and In, a coarser mesh of k-points may change the gradient by up to a quarter, or by 0.04 × 10²¹ V/m² where it is small.", "The remaining notes are on the crystal's structure and ground state.", "The crystal's relaxation began in space group Imm2 with 4 atoms in the primitive cell, and ended within 0.03 Å of the higher symmetry of space group I-4m2."]}, "run_times": {"this_property": ["r²SCAN single point with electric field gradients (4 atoms, 16,000 k-points): 90 s on 16 vCPUs (Intel Xeon).", "r²SCAN single point with electric field gradients on a coarser k-mesh as a check (4 atoms, 5,488 k-points): 42 s on 4 vCPUs (Intel Xeon).", "r²SCAN single point (4 atoms, 3,072 k-points): 84 s on 16 vCPUs (Intel Xeon).", "Together these used 49 vCPU-minutes."]}}